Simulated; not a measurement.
{"subject": "Ge with Sb on 3.12% of the Ge sites (1.4×10²¹ cm⁻³)", "series": ["Dopants on 3.12% of the Ge sites of Ge (1.4×10²¹ cm⁻³)", "Sb in Ge"], "host": {"name": "Ge", "space_group": "Fd-3m", "conventional_vectors_ang": {"a": [5.676, 0.0, 0.0], "b": [0.0, 5.676, 0.0], "c": [0.0, 0.0, 5.676]}, "about": "Its lattice was relaxed beforehand in our DFT code, with r²SCAN. Its conduction edge is taken at L, whose valleys hold nearly all of its electrons, though at this lattice most of these methods put the valley at Γ a little lower.", "conduction_edge_at": "L", "valence_edge_at": "Γ"}, "cell": {"about": "One neutral dopant in a periodic cell with the undoped lattice, so the dopants form an ordered array, all of them substitutional, with no pairs, clusters or compensating defects. It doesn't show whether so much can be dissolved, or how much of it would be active in a real sample. In particular, one neutral dopant can't form a negative DX centre by taking another's electron.", "formula": "Ge31Sb", "nearest_dopants_apart_ang": 9.8, "vectors_ang": [[-5.676, 5.676, 5.676], [5.676, -5.676, 5.676], [5.676, 5.676, -5.676]]}, "structure": {"method": "r²SCAN in VASP 6.6.1 (our patched build), on a k-mesh of 3×3×3, through Γ, with our own optimiser. PBEsol first relaxed 6 starts with no symmetry in a cell of 64 atoms: the dopant on its site, with its neighbours moved out or in, with a bond broken in either of two ways, and shaken. r²SCAN then relaxed the lowest few there, each with the symmetry that it nearly had, and the best once more with no symmetry and a bond stretched. The lowest, and up to three others that might be lower at this concentration, were then relaxed in this cell. A form with less symmetry is taken only if it's lower by about 0.03 eV. In r²SCAN, a dopant whose valence differs from the replaced atom's began with a moment, and unless one is given lost it, or was lower without it. A hybrid's own relaxation, which wasn't run, might trap a carrier that this leaves free.", "site": "Ge site, beside 4 Ge", "point_group": "-43m", "keeps_the_site's_symmetry": true, "dopant's_move_ang": 0.0, "bonds_ang": ["Ge 2.631", "Ge 2.631", "Ge 2.631", "Ge 2.631"], "the_replaced_atom's_bonds_ang": ["Ge 2.458", "Ge 2.458", "Ge 2.458", "Ge 2.458"], "atoms_near_the_dopant_ang": ["Sb 0.000 0.000 0.000", "Ge -1.519 1.519 1.519", "Ge -1.519 -1.519 -1.519", "Ge 1.519 -1.519 1.519", "Ge 1.519 1.519 -1.519", "Ge -0.016 -2.864 2.864", "Ge -0.016 2.864 -2.864", "Ge -2.864 -0.017 2.864", "Ge 2.864 2.864 0.016", "Ge 2.864 0.016 2.864", "Ge -2.864 2.864 -0.016", "Ge 0.016 2.864 2.864", "Ge 0.017 -2.864 -2.864", "Ge 2.864 -0.017 -2.864", "Ge 2.864 -2.864 -0.016", "Ge -2.864 0.016 -2.864", "Ge -2.864 -2.864 0.017"]}, "lattice_strain": {"method": "r²SCAN in VASP 6.6.1 (our patched build): the doped cell's stress, less the undoped cell's and corrected for the plane waves' cutoff and the forces left on its atoms, over the host's stiffness. This is the strain that would free the cell, to first order, averaged over the dopant's orientations. It includes the free carriers' own effect. The bands below are at the undoped lattice, and the gap's further change is the undoped host's under this strain, in r²SCAN.", "known_error": "Against measured lattices, for 17 dopants in Si, Ge, diamond, GaAs, GaSb and two oxides, the median error in the strain over the dopants' density was 0.25 Å³, or 9%, with every sign right, which passed our check. In those oxides, Nb's in SrTiO₃ was 1% too large, and Sn's in In₂O₃ 37% too small. It has no layered host. ", "mean_linear_strain_percent": 0.738, "linear_strain_over_the_dopants'_density_ang3": 5.4, "gap's_further_change_eV": -0.075}, "bands": {"method": "Each method is a self-consistent run in VASP 6.6.1 (our patched build) on the structure above, with a Gaussian smearing of 0.08 eV and no spin–orbit coupling. Our own script unfolds its orbitals by projecting them on the host's Bloch states. A doped cell's band edge is where most of the weight of the host's edge state has gone, so the dopant's own states may lie in the gap beyond it. Where the dopant splits degenerate states, an edge or valley is the mean of those that fold onto one k-point of the cell. Changes are from the same cell with no dopant, and an edge's own shift is against the mean potential at the cores of the host's atoms beyond the dopant's neighbours. A share on an atom is that of the weight within all the atoms' spheres. Carriers count as free where over half of their orbital (or 35%, if that gives a whole number of them) lies on the host's few states nearest the edge, or nearly all on its nearest dozen, and the edge itself holds some. Two filled orbitals that share one such state evenly count as one. The plane waves reach 330 eV, with the PAW files Ge_GW and Sb_GW. The undoped host's Fermi surface for that many carriers comes from fine k-meshes of its primitive cell, in the same method, at 0 K, and gives the rigid bands' values. The unfolded band's shift and slope at 4 pairs of k-points then give the values with the dopant, and those with the same carriers in a uniform background in its place. Those points lie away from the array's Bragg planes, on HSE06's surface for the nearest of 0.5, 1, 2 or 3 carriers in the cell. An ordered array also slows an orbital just by mixing in the host's states that it folds nearby, as a random alloy wouldn't. So the slope is divided by that which the same mixture of up to 14 of the nearest would have in the rigid bands. The Fermi level and the edges keep the array's repulsion between those states, except among nearly level ones, whose mean is taken. The optical mass is ne²/ε₀ωp², with ωp unscreened, so a measured plasma edge lies lower by about √ε∞. It has no enhancement by phonons. None of these functionals has the carriers' dynamical screening, which narrows a real doped crystal's gap, and only the hybrid has part of their exchange. The absorption edge is the lowest vertical transition that the carriers don't block, whether or not it's allowed, with no excitons or band tails. The band that holds no carriers is taken to shift as its edge does. The array folds host states near the conduction edge onto each other, and the dopant's self-consistent potential mixes them. The scattering potential is the root-mean-square matrix element between those that first become nearly level, about 0.03 eV from the edge and 1.11 Å⁻¹ apart, times the cell's volume. Where a second band is nearly level at the same wavevector, the mean includes the element with it too, which may be zero by symmetry. In the Born approximation the rate of scattering between them goes as its square. It isn't a mobility, and says nothing of scattering between other states. It's left out where the dopant mixes them strongly with further levels.", "known_error": "The masses missed our check against measured plasma energies: for 10 pairs of host and dopant, HSE06's median error was 32%, and the meta-GGAs' 19 to 34%. In HSE06, Mo in In₂O₃ got no mass, and counts as a miss. P in Ge was within 1%, Sn in In₂O₃ about 10% too light, C in GaAs 45% too heavy, and Nb in SrTiO₃ 65% too light. Two labs' masses for Al in ZnO themselves differ by a factor of 1.8. The rise of the absorption edge, or of the Fermi level over the valence edge, missed our check: for 10 donors in oxides and GaN, HSE06's was always above the measured one, by a median of 0.24 eV, or 82%, and the meta-GGAs' by 0.23 to 0.29 eV. It had the right order in 39 of the 41 pairs of one lab's samples that differ by over 0.05 eV. The gap's narrowing by carriers missed our check: for Si in β-Ga₂O₃ and Zn in GaAs, HSE06 gave only about 12% of that inferred from measurements, and the meta-GGAs about 5%. In our tests on F in ZnO and Al in Si, a cutoff of 620 eV with finer grids moved the meta-GGAs' change of gap, Fermi level and mass by at most 1%. For Al in 54 atoms of Si, a finer k-mesh moved HSE06's by 3%, 1% and under 1%. The array's shape matters. For 147 dopants in two shapes of cell, scaled to one concentration, r²SCAN's change of gap differed by a median of 0.012 eV (28% of it), and for one in ten by over 0.04 eV, or more than its own size. Between two shapes of cell, for 120 donors and acceptors in r²SCAN, the dopant's effect on the Fermi level differed by a median of 0.006 eV (2% of its depth), and for one in ten by over 0.04 eV (9%). Its effect on the mass differed by under 4% of the mass for nine in ten. ", "HSE06, a screened hybrid": {"k_mesh": "2×2×2, shifted off Γ", "spin": "It was run without spin.", "outcome": "Each dopant gives 1 free electron to the host's conduction band, or 1.4×10²¹ cm⁻³.", "undoped_gap_eV": 0.733, "gap_change_eV": -0.002, "conduction_edge": {"shift_eV": -0.08, "weight_kept_percent": 99, "on_the_dopant_percent": 4.3, "split_between": [{"shift_eV": -0.128, "weight_percent": 25}, {"shift_eV": -0.064, "weight_percent": 75}]}, "valence_edge": {"shift_eV": -0.077, "weight_kept_percent": 99, "on_the_dopant_percent": 4.6}, "next_valleys": [{"band": "conduction", "at": "Γ", "from_the_edge_when_undoped_eV": -0.047, "change_eV": 0.037}, {"band": "conduction", "at": "0.81 of the way from Γ to X", "from_the_edge_when_undoped_eV": 0.323, "change_eV": -0.053}], "free_electrons": {"with_the_dopant": {"fermi_level_above_the_conduction_edge_eV": 0.484, "fermi_level_above_the_valence_edge_eV": 1.215, "absorption_edge's_rise_eV": 0.538, "optical_mass_in_electron_masses": 0.2, "unscreened_plasma_energy_eV": 3.07}, "undoped_in_a_uniform_background": {"gap_change_eV": -0.025, "fermi_level_above_the_conduction_edge_eV": 0.501, "absorption_edge's_rise_eV": 0.533, "optical_mass_in_electron_masses": 0.199, "unscreened_plasma_energy_eV": 3.08}, "undoped_with_rigid_bands": {"fermi_level_above_the_conduction_edge_eV": 0.52, "absorption_edge's_rise_eV": 0.576, "optical_mass_in_electron_masses": 0.201, "unscreened_plasma_energy_eV": 3.06, "states_at_the_fermi_level_per_eV_cm3": 7.2e+21}}, "band_at_the_fermi_surface": {"slope_over_the_undoped_band's": 1.0, "at_each_pair_of_k_points": [1.02, 1.01, 1.0, 1.0], "with_only_the_seven_nearest_put_down_to_the_array": 1.0, "with_the_array's_own_slowing": 0.99, "weight_kept_percent": 98, "on_the_dopant_percent": 7.0, "mostly_in_its_shell": "p", "on_the_replaced_atom_when_undoped_percent": 3.1}, "scattering_potential_for_electrons_eV_ang3": 12.0, "notes": ["In this method the undoped conduction band has another state 0.03 eV further into the gap than the edge that is followed, and so a narrower gap than is given."]}, "r²SCAN, a meta-GGA": {"k_mesh": "6×6×6, shifted off Γ", "spin": "It was run without spin.", "outcome": "Each dopant gives 1 free electron to the host's conduction band, or 1.4×10²¹ cm⁻³.", "undoped_gap_eV": 0.448, "gap_change_eV": 0.008, "conduction_edge": {"shift_eV": -0.087, "weight_kept_percent": 99, "on_the_dopant_percent": 4.3, "split_between": [{"shift_eV": -0.129, "weight_percent": 25}, {"shift_eV": -0.073, "weight_percent": 75}]}, "valence_edge": {"shift_eV": -0.095, "weight_kept_percent": 99, "on_the_dopant_percent": 4.5}, "next_valleys": [{"band": "conduction", "at": "Γ", "from_the_edge_when_undoped_eV": -0.062, "change_eV": 0.033}, {"band": "conduction", "at": "0.81 of the way from Γ to X", "from_the_edge_when_undoped_eV": 0.346, "change_eV": -0.034}], "free_electrons": {"with_the_dopant": {"fermi_level_above_the_conduction_edge_eV": 0.505, "fermi_level_above_the_valence_edge_eV": 0.961, "absorption_edge's_rise_eV": 0.595, "optical_mass_in_electron_masses": 0.201, "unscreened_plasma_energy_eV": 3.06}, "undoped_in_a_uniform_background": {"gap_change_eV": -0.012, "fermi_level_above_the_conduction_edge_eV": 0.523, "absorption_edge's_rise_eV": 0.593, "optical_mass_in_electron_masses": 0.2, "unscreened_plasma_energy_eV": 3.07}, "undoped_with_rigid_bands": {"fermi_level_above_the_conduction_edge_eV": 0.53, "absorption_edge's_rise_eV": 0.612, "optical_mass_in_electron_masses": 0.201, "unscreened_plasma_energy_eV": 3.06, "states_at_the_fermi_level_per_eV_cm3": 7.2e+21}, "rigid_bands'_change_with_spin_orbit_coupling": {"fermi_level's_depth_eV": 0.0, "optical_mass_percent": 0}}, "band_at_the_fermi_surface": {"slope_over_the_undoped_band's": 1.0, "at_each_pair_of_k_points": [1.0, 1.0, 1.0, 1.0], "with_only_the_seven_nearest_put_down_to_the_array": 0.99, "with_the_array's_own_slowing": 0.99, "weight_kept_percent": 98, "on_the_dopant_percent": 7.0, "mostly_in_its_shell": "p", "on_the_replaced_atom_when_undoped_percent": 3.1}, "scattering_potential_for_electrons_eV_ang3": 10.0, "notes": ["In this method the undoped conduction band has another state 0.06 eV further into the gap than the edge that is followed, and so a narrower gap than is given."]}, "TASK, a meta-GGA made for band gaps": {"k_mesh": "6×6×6, shifted off Γ", "spin": "It was run without spin.", "outcome": "Each dopant gives 1 free electron to the host's conduction band, or 1.4×10²¹ cm⁻³.", "undoped_gap_eV": 0.785, "gap_change_eV": -0.007, "conduction_edge": {"shift_eV": -0.11, "weight_kept_percent": 99, "on_the_dopant_percent": 4.2, "split_between": [{"shift_eV": -0.169, "weight_percent": 25}, {"shift_eV": -0.09, "weight_percent": 74}]}, "valence_edge": {"shift_eV": -0.103, "weight_kept_percent": 99, "on_the_dopant_percent": 4.4}, "next_valleys": [{"band": "conduction", "at": "Γ", "from_the_edge_when_undoped_eV": -0.077, "change_eV": 0.043}, {"band": "conduction", "at": "0.81 of the way from Γ to X", "from_the_edge_when_undoped_eV": 0.439, "change_eV": -0.047}], "free_electrons": {"with_the_dopant": {"fermi_level_above_the_conduction_edge_eV": 0.533, "fermi_level_above_the_valence_edge_eV": 1.311, "absorption_edge's_rise_eV": 0.636, "optical_mass_in_electron_masses": 0.193, "unscreened_plasma_energy_eV": 3.12}, "undoped_in_a_uniform_background": {"gap_change_eV": -0.023, "fermi_level_above_the_conduction_edge_eV": 0.553, "absorption_edge's_rise_eV": 0.64, "optical_mass_in_electron_masses": 0.192, "unscreened_plasma_energy_eV": 3.13}, "undoped_with_rigid_bands": {"fermi_level_above_the_conduction_edge_eV": 0.564, "absorption_edge's_rise_eV": 0.675, "optical_mass_in_electron_masses": 0.193, "unscreened_plasma_energy_eV": 3.12, "states_at_the_fermi_level_per_eV_cm3": 6.5e+21}}, "band_at_the_fermi_surface": {"slope_over_the_undoped_band's": 1.0, "at_each_pair_of_k_points": [1.0, 1.01, 1.0, 1.0], "with_only_the_seven_nearest_put_down_to_the_array": 1.0, "with_the_array's_own_slowing": 0.99, "weight_kept_percent": 97, "on_the_dopant_percent": 7.2, "mostly_in_its_shell": "p", "on_the_replaced_atom_when_undoped_percent": 3.1}, "scattering_potential_for_electrons_eV_ang3": 15.0, "notes": ["In this method the undoped conduction band has another state 0.08 eV further into the gap than the edge that is followed, and so a narrower gap than is given."]}, "LAK, a meta-GGA made for gaps and bonding": {"k_mesh": "6×6×6, shifted off Γ", "spin": "It was run without spin.", "outcome": "Each dopant gives 1 free electron to the host's conduction band, or 1.4×10²¹ cm⁻³.", "undoped_gap_eV": 0.754, "gap_change_eV": -0.003, "conduction_edge": {"shift_eV": -0.095, "weight_kept_percent": 99, "on_the_dopant_percent": 4.5, "split_between": [{"shift_eV": -0.147, "weight_percent": 25}, {"shift_eV": -0.078, "weight_percent": 75}]}, "valence_edge": {"shift_eV": -0.092, "weight_kept_percent": 99, "on_the_dopant_percent": 4.5}, "next_valleys": [{"band": "conduction", "at": "Γ", "from_the_edge_when_undoped_eV": 0.032, "change_eV": 0.026}, {"band": "conduction", "at": "0.81 of the way from Γ to X", "from_the_edge_when_undoped_eV": 0.301, "change_eV": -0.027}], "free_electrons": {"with_the_dopant": {"fermi_level_above_the_conduction_edge_eV": 0.466, "fermi_level_above_the_valence_edge_eV": 1.217, "absorption_edge's_rise_eV": 0.449, "optical_mass_in_electron_masses": 0.214, "unscreened_plasma_energy_eV": 2.97}, "undoped_in_a_uniform_background": {"gap_change_eV": -0.013, "fermi_level_above_the_conduction_edge_eV": 0.483, "absorption_edge's_rise_eV": 0.457, "optical_mass_in_electron_masses": 0.213, "unscreened_plasma_energy_eV": 2.98}, "undoped_with_rigid_bands": {"fermi_level_above_the_conduction_edge_eV": 0.487, "absorption_edge's_rise_eV": 0.473, "optical_mass_in_electron_masses": 0.213, "unscreened_plasma_energy_eV": 2.97, "states_at_the_fermi_level_per_eV_cm3": 7.5e+21}}, "band_at_the_fermi_surface": {"slope_over_the_undoped_band's": 1.0, "at_each_pair_of_k_points": [1.0, 1.0, 1.0, 1.0], "with_only_the_seven_nearest_put_down_to_the_array": 0.99, "with_the_array's_own_slowing": 0.99, "weight_kept_percent": 97, "on_the_dopant_percent": 7.4, "mostly_in_its_shell": "p", "on_the_replaced_atom_when_undoped_percent": 3.1}, "scattering_potential_for_electrons_eV_ang3": 13.0}, "agreement": "The methods agree on the number of free carriers. At the undoped lattice the gap changes by no more than 0.01 eV in HSE06, r²SCAN, TASK and LAK. Against the rigid bands', the optical mass changes by no more than 8% in HSE06, r²SCAN, TASK and LAK."}, "run_times": ["PBEsol relaxation of a doped cell in VASP, 6 runs (64 atoms): 191 to 329 s each on 8 vCPUs (AMD EPYC).", "r²SCAN relaxation of a doped cell in VASP (64 atoms): 533 s on 16 vCPUs (AMD EPYC).", "r²SCAN relaxation of a doped cell in VASP (64 atoms): 916 s on 32 vCPUs (AMD EPYC).", "r²SCAN relaxation of a doped cell in VASP (32 atoms): 308 s on 8 vCPUs (AMD EPYC).", "r²SCAN bands of the doped cell in VASP (32 atoms): 308 s on 16 vCPUs (AMD EPYC).", "r²SCAN stress of the doped cell in VASP (32 atoms): 330 s on 8 vCPUs (AMD EPYC).", "r²SCAN stress of the undoped cell in VASP (32 atoms): 370 s on 8 vCPUs (AMD EPYC).", "r²SCAN bands of the undoped cell in VASP (32 atoms): 237 s on 16 vCPUs (AMD EPYC).", "r²SCAN bands of the undoped cell with carriers in a uniform background in VASP (32 atoms): 224 s on 16 vCPUs (AMD EPYC).", "TASK bands of the doped cell in VASP (32 atoms): 179 s on 16 vCPUs (AMD EPYC).", "TASK bands of the undoped cell in VASP (32 atoms): 275 s on 16 vCPUs (Intel Xeon).", "TASK bands of the undoped cell with carriers in a uniform background in VASP (32 atoms): 312 s on 16 vCPUs (AMD EPYC).", "LAK bands of the doped cell in VASP (32 atoms): 317 s on 16 vCPUs (AMD EPYC).", "LAK bands of the undoped cell in VASP (32 atoms): 324 s on 16 vCPUs (AMD EPYC).", "LAK bands of the undoped cell with carriers in a uniform background in VASP (32 atoms): 431 s on 16 vCPUs (AMD EPYC).", "HSE06 bands of the doped cell in VASP (32 atoms): 913 s on 16 vCPUs (AMD EPYC).", "HSE06 bands of the undoped cell in VASP (32 atoms): 682 s on 16 vCPUs (Intel Xeon).", "HSE06 bands of the undoped cell with carriers in a uniform background in VASP (32 atoms): 651 s on 16 vCPUs (AMD EPYC)."]}